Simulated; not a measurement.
{"formula": "SrC2O2N2", "space_group": "R3c", "property": "point defect", "of": {"defect": "Li on Sr's site"}, "method": {"name": "r²SCAN supercell at one k-point, searched from several starting structures in PBEsol, corrected for its size, and set against HSE06's band edges", "program": "VASP 6.6.1, with our DFT code for the band edges and the permittivity, and pydefect 0.10.1 for the correction", "known_error": "Twenty-four acceptors' levels were 0.26 eV from measured ones on average, and mostly too deep; formation energies were 0.5 eV off for Schottky and Frenkel pairs, nearly all in halides, and a like calculation of neutral oxygen vacancies was 0.8 eV off."}, "notes": ["Charges from +1 to −1 were calculated, in a supercell of 84 atoms whose images lie 10.8 Å apart. There, at one mean-value k-point, away from Γ, VASP relaxed eight defect structures with PBEsol, and then, with r²SCAN, the best at each charge that the defect held. A relaxation stops, often at its first step in the second functional, once it is predicted to gain under 4 meV more in the first or 8 meV in the second, and that gain is counted. One that runs out of steps may have up to 50 meV left. The size correction (after Kumagai and Oba) uses a static permittivity of 8.8 to 8.9 by axis.", "Only the nearest neighbours are listed, so longer bonds may be left out.", "The remaining notes are on the crystal's structure and ground state.", "The gap in r²SCAN is typically 20 to 30% too narrow, by our tests."], "caution": "Some of these results are doubtful; see the notes after them.", "values": {"stable_charges": null, "transition_levels": null, "formation_energy_with_fermi_level_at_valence_band_top_eV": null, "formation_energy_with_fermi_level_in_mid_gap_eV": null}, "structure": {"cell": {"a": 11.914, "c": 12.56}, "sites": [["Sr", "18b", 0.0049, 0.3573, 0], ["C", "18b", 0.1204, 0.022, 0.1416], ["C", "18b", 0.1263, 0.0423, 0.8811], ["O", "18b", 0.141, 0.4278, 0.8132], ["O", "18b", 0.1704, 0.4175, 0.5421], ["N", "18b", 0.023, 0.1247, 0.6405], ["N", "18b", 0.0442, 0.1306, 0.3827]], "relaxed_in": "r²SCAN", "starting_structure": "a measured one from the Crystallography Open Database"}, "ground_state": {"method": "r²SCAN", "program": "our DFT code", "energy_above_hull_meV_per_atom": 0, "magnetic_order": "none"}, "notes_on_the_results": {"notes": ["The band edges are HSE06's, by our DFT code, 5.4 eV apart. Aligned by the mean electrostatic potential, HSE06's valence-band top lies 0.54 eV below r²SCAN's, and its conduction-band bottom 0.39 eV above r²SCAN's, whose gap is 4.45 eV with the supercell's settings. Unless it is said below, a deep level stays put while those edges move, so its depth changes by that edge's shift.", "The defect's levels aren't settled, since at a charge of +1 the whole cell rearranged. Started from the same rearrangement, the perfect supercell gains nothing that matters in PBEsol, so the rearrangement is the defect's own, and reaches too far for this cell.", "The study goes on without counting those runs of the defect, so none of the numbers below is settled. That leaves no calculated state at a charge of +1, though one there may be stable. It may lie far lower, so any formation energy below may be far too high, and any charge beyond those that were calculated is a guess. As the Fermi level rises through the gap, the defect's charge goes from 0 to −1. (0/−1) lies 1.43 eV above the valence-band top and 3.95 eV below the conduction-band bottom: its hole traps itself on a single N (one with 2 C neighbours). That comes from the closed shell's own orbital, counted from the band edge, which avoids the self-interaction that spreads such a carrier. This level moves with that edge, so HSE06's shift is no part of its depth.", "At a charge of −1, it has 2 O at 1.98 to 2.04 Å and 1 N at 2.18 Å, where Sr had 6 O at 2.53 to 3.06 Å, 2 N at 2.60 Å and 1 C at 3.05 Å (of which 1 C is now 3.54 Å away, 4 O are now 3.00 to 3.78 Å away and 1 N is now 3.18 Å away), and lies 0.8 Å off the site. At a charge of 0 the defect has the trapped hole. 60% of its orbital is on one N, with 18% in all on two more N nearby. The first N's 2 bonds to C, of 1.35 Å, lengthen by 0.02 Å. The N moves 0.28 Å relative to those neighbours.", "Formation energy, not settled: 1.48 eV with the Fermi level in mid-gap (2.74 eV at the valence-band top and −1.21 eV at the conduction-band bottom), with chemical potentials, counted from the elements at 0 K, of −1.97 eV for Li and −3.86 eV for Sr, in equilibrium with elemental C, solid SrCN₂ from the Materials Project, solid SrCO₃ from the Materials Project and solid LiSrC₃O₃N₃. By these energies the crystal can't form from N₂ and O₂ at 1000 K and 1 bar (−1.03 eV for N and −1.10 eV for O), so the growth that needs the least of those gases is taken, whether or not it is the best. Where the energy is below zero, the defect would form until it had moved the Fermi level.", "At a charge of 0 the defect can capture an electron from the conduction-band bottom, which frees 3.95 eV. Its luminescence isn't settled, since its levels aren't, so these numbers are only for information. The atoms then move, by 3.5 amu^½ Å in mass-weighted distance, and give 1.17 eV to phonons, so the emission peaks at 2.78 eV. Of that relaxation, 0.39 eV is the correction for the cell's size, mostly for the ions' polarisation beyond it. The motion and its forces are only those within the cell. By the forces that set off that motion, the phonons' mean energy is 108 meV, and so the Huang–Rhys factor is 11. That makes the band 0.84 eV wide at half its height in the cold, and 0.85 eV at 300 K. The two states' parabolas cross 1.6 eV up, which is the classical barrier to capture without light. Any error in HSE06's gap passes into these energies.", "At a charge of +1 at least one starting structure didn't settle, or rearranged the whole cell, and is left out.", "These further numbers aren't settled. A state at a charge of +1 isn't counted, since the whole cell rearranged. If it is counted, then by r²SCAN's own states, at +1 and −1, without the trapped one, the uncounted state at a charge of +1 misses being stable by 0.84 eV."]}, "run_times": {"this_property": ["Our DFT code, r²SCAN single point (42 atoms, 3×3×3 k-mesh): 23 s on 4 vCPUs (Intel Xeon 6975P-C).", "Our DFT code, HSE06 single point with band energies (42 atoms, 3×3×3 k-mesh, bands at 1 k-point): 2.4 min on 16 vCPUs (AMD EPYC).", "Our DFT code, r²SCAN single point with band energies (42 atoms, 54 k-points, bands at 4 k-points): 15 s on 16 vCPUs (AMD EPYC).", "Our DFT code, r²SCAN DFPT Γ-point phonons, permittivity and Born charges with their ground state (42 atoms, 3×3×3 k-mesh, further k-points of its own for the field's response): 3.0 min on 16 vCPUs (AMD EPYC).", "pydefect, finite-size charge corrections, 18 runs: 2 to 4 s each on 4 vCPUs, summing to 47 s.", "Its runs, timed or not, include those on the perfect crystal, and any on an element, but not those behind its hull of competing phases."]}}